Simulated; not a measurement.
{"formula": "Ni2Pt2Cu3", "space_group": "C2/m", "property": "orbital make-up of the electronic states", "method": {"name": "r²SCAN, with Löwdin's projections of the states", "program": "our DFT code", "known_error": "In our tests on 61 crystals, our DFT code and VASP agreed within 0.05 eV on a centre and 1 point on a share nine times in ten, but another choice of orbitals often changes a share by 10 to 60% of itself, and typically moves a centre by 0.1 eV, or by 0.3 for an early metal's d and 0.7 for a metal's p."}, "notes": ["Our DFT code projects the states on free atoms' orbitals, made orthogonal by Löwdin's method, and our own script averages over energy, so counts and shares are approximate.", "A shell's centre is the mean energy of the middle 80% of its filled states, over all its element's atoms, and its marks are the means around their 10% and 90% points. Its count includes its share of the bonds, so a formally empty shell has one too.", "Energies are from the Fermi level, and states are counted down to −12 eV. A shell may have gaps between its marks, so its centre is a mean and needn't be a level. Weight in a distant band can pull a mark far out, and the centre too.", "Densities of states are of both spins, and are converged to about 5%, except beside narrow peaks and in dips. Those at the Fermi level are averaged over about 0.1 eV, so beside a steep edge they take in its tail.", "The rest of the states lies in shells that aren't named, such as most elements' outer s, or in no orbital, as between the atoms. Most metals' empty p shells aren't projected on, so their neighbours' counts and shares take in part of that weight.", "These states are calculated without spin–orbit coupling, which would split Pt 5d.", "The remaining notes are on the crystal's structure and ground state.", "r²SCAN can give a metal moments that are too large, or that the real one lacks, and can choose the wrong order."], "caution": "The crystal's structure or ground state is in some doubt; see the notes after the results.", "values": {"filled_shells": {"Ni 3d": {"electrons_per_atom": 8.8, "centre_eV": -1.88, "lower_mark_eV": -4.1, "upper_mark_eV": -0.5}, "Pt 5d": {"electrons_per_atom": 9.2, "centre_eV": -3.51, "lower_mark_eV": -5.6, "upper_mark_eV": -0.8}, "Cu 3d": {"electrons_per_atom": 9.7, "centre_eV": -2.66, "lower_mark_eV": -4.5, "upper_mark_eV": -1.2}}, "states_at_the_fermi_level_per_eV_per_atom": 0.66, "mean_states_per_eV_per_atom_in_ranges_from_the_fermi_level": {"−1.5 to 0 eV": 1.57, "−0.3 to 0 eV": 0.9, "0 to 0.3 eV": 0.64, "0 to 1.5 eV": 0.42}, "shares_at_the_fermi_level_percent": {"Ni 3d": 47, "Pt 5d": 25, "Cu 3d": 13, "the rest": 14}, "states_at_the_fermi_level_per_eV_per_atom_of_its_element": {"Ni 3d": 1.09, "Pt 5d": 0.58, "Cu 3d": 0.2}}, "structure": {"cell": {"a": 8.151, "b": 3.669, "c": 5.882, "beta": 98.21}, "sites": [["Ni", "4i", 0.1426, 0, 0.4337], ["Pt", "4i", 0.4257, 0, 0.2821], ["Cu", "2a", 0, 0, 0], ["Cu", "4i", 0.2876, 0, 0.8565]], "relaxed_in": "r²SCAN", "starting_structure": "a calculated one from the Alexandria database"}, "ground_state": {"method": "r²SCAN", "program": "our DFT code", "energy_above_hull_meV_per_atom": 46, "magnetic_order": "antiferromagnetic", "kind_of_order_is_decided_in_this_method": false}, "notes_on_the_results": {"notes": ["Within 1.5 eV of the Fermi level the density of states, per eV and atom and averaged over about 0.1 eV, is highest (2.29) at the lower end of that range. Within 1.5 eV of the Fermi level it is lowest (0.28) at +1.45 eV.", "The remaining notes are on the crystal's structure and ground state.", "The magnetic order is undecided, since the lowest states are too close to rank with confidence."]}, "run_times": {"this_property": ["Our DFT code, r²SCAN single point with density of states (14 atoms, 363 k-points, 2,400-point k-mesh for the density of states, spin-polarised): 1.9 min on 16 vCPUs (AMD EPYC)."]}}